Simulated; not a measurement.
{"formula": "PbAc2I2", "space_group": "R-3m", "property": "one free layer's structure and bands, and the energy to peel it off the crystal", "method": {"name": "r²SCAN+rVV10, with HSE06 for the gap that is marked so", "program": "dft", "known_error": "In our tests its exfoliation energies lay within the wide scatter of measurements for three crystals and 35% under the one measurement for a fourth, the gaps of 11 monolayers were on average a fifth narrower than tunnelling spectra give on a substrate (which itself narrows them), and the ionisation energies of three dichalcogenides were within 0.15 eV of the usual values on a substrate, so that with the narrow gaps their affinities came out 0.4 to 0.6 eV too large, while wide-gap BN's ionisation energy was 1.5 eV too small. Those tests were all without HSE06."}, "notes": ["The layer's other figures leave out spin–orbit coupling.", "The shortest contact between the crystal's layers is I–I.", "The layer was relaxed with about 14 Å of vacuum between its images, keeping its symmetry, and wasn't tested for distortions or unstable vibrations. Its cell is converged to about 0.3% by its stress, with any steps made between relaxations in fixed cells.", "The space group and the ground state are the bulk crystal's, as are the sizes of the errors in the later notes, though their warnings about the method hold for the layer too.", "The remaining notes are on the crystal's structure and ground state.", "The ground state's two gaps alone don't show whether spin–orbit coupling has inverted the bands.", "Without spin–orbit coupling, the gap in r²SCAN+rVV10 of a compound of Pb, Bi or Po can be far wider than the real one, as it is in PbTe and Bi₂Te₃.", "With spin–orbit coupling a gap in r²SCAN+rVV10 is usually too narrow, unless the bands are inverted, so it needn't be nearer the real one than the gap without."], "caution": "Some of these results are doubtful; see the notes after them.", "structure": {"free_layer": {"layer_group_in_its_standard_setting": "p-3m1", "cell": {"a": 4.834, "b": 4.834, "gamma": 120.0}, "columns": ["element", "x", "y", "height_Å"], "atoms": [["Pb", 0.0, 0.0, 0.0], ["Ac", 0.6667, 0.3333, -1.847], ["Ac", 0.3333, 0.6667, 1.847], ["I", 0.3333, 0.6667, -3.862], ["I", 0.6667, 0.3333, 3.862]], "relaxed_in": "r²SCAN+rVV10"}, "bulk_crystal": {"cell": {"a": 4.834, "c": 32.861}, "sites": [["Pb", "3a", 0, 0, 0], ["Ac", "6c", 0, 0, 0.3895], ["I", "6c", 0, 0, 0.2161]], "relaxed_in": "r²SCAN+rVV10", "starting_structure": "a calculated one from the Open Quantum Materials Database"}}, "values": {"exfoliation_energy_meV_per_Å2": 11.0, "exfoliation_energy_meV_per_atom": 44, "layer_band_gap_eV": 0.66, "layer_gap_is_direct": null, "layer_least_direct_gap_eV": 0.74, "layer_least_direct_gap_at": "M", "layer_band_gap_hse06_eV": 0.78, "layer_band_gap_with_spin_orbit_eV": 0.35, "layer_ionisation_energy_eV": 4.49, "layer_electron_affinity_eV": 3.83, "layer_magnetic_order": "none", "layer_thickness_between_outermost_nuclei_Å": 7.72, "layer_strain_when_freed_percent": 0.0, "layer_spacing_in_the_crystal_Å": 10.95, "shortest_contact_between_layers_Å": 4.28}, "ground_state": {"method": "r²SCAN+rVV10", "program": "dft", "energy_above_hull_meV_per_atom": 0, "magnetic_order": "none"}, "notes_on_the_results": {"notes": ["The layer's gap comes out indirect, with its valence top at Γ and its conduction bottom at M, but by under 0.1 eV, too little for the method to settle.", "In HSE06, by the DFT code, at the same positions and without spin–orbit coupling, the layer's gap is 0.78 eV, indirect by 0.12 eV. The crystal's gap in HSE06 is 0.73 eV.", "In the DFT code's r²SCAN+rVV10, the layer's gap is 0.35 eV with spin–orbit coupling and 0.66 eV without. The gaps alone don't show whether it has inverted the bands."]}, "run_times": {"this_property": ["r²SCAN+rVV10 single point, 7 runs (5 atoms): from 14 s to 37 s (both of those: 196 k-points) on 4 vCPUs, summing to 3.0 min.", "r²SCAN+rVV10 single point (5 atoms, 196 k-points): 27 s on 16 vCPUs (AMD EPYC).", "r²SCAN+rVV10 relaxation in a fixed cell (5 atoms, 49 k-points, cell with vacuum, 3 steps): 55 s on 4 vCPUs (Intel Xeon Platinum 8488C).", "r²SCAN+rVV10 relaxation in a fixed cell (5 atoms, 49 k-points, cell with vacuum, 3 steps): 35 s on 16 vCPUs (Intel Xeon).", "r²SCAN+rVV10 single point with band energies, 4 runs (5 atoms, 49 k-points, cell with vacuum): from 26 s (bands at 13 k-points) to 44 s (bands at 39 k-points) on 4 vCPUs, summing to 2.1 min.", "HSE06 single point with band energies (5 atoms, 36 k-points, bands at 2 k-points, cell with vacuum): 20 s on 32 vCPUs (AMD EPYC).", "HSE06 single point with band energies (5 atoms, 100 k-points, bands at 3 k-points): 28 s on 16 vCPUs (AMD EPYC).", "r²SCAN+rVV10+SOC single point with band energies, 2 runs (5 atoms, 36 k-points, cell with vacuum): 37 s (bands at 7 k-points) and 3.3 min (with a search for the band edges over many further k-points) on 16 vCPUs (AMD EPYC).", "Together these used 2.0 vCPU-hours."]}}